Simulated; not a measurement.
{"formula": "C2H4N4O2S2", "space_group": "P2_1/c", "property": "effective masses", "method": {"name": "r²SCAN+rVV10 without spin–orbit coupling or phonons, as the bare bands' conductivity masses, averaged over each edge's carriers at 300 K", "program": "The DFT code and BoltzTraP2 26.3.1"}, "notes": ["A carrier's mass is the harmonic mean over directions.", "The distance to the next band is the least at one k-point, among the states within 0.1 eV of the edge.", "A density-of-states mass gives the effective density of states at 300 K, and can lie under the conductivity mass where a band isn't parabolic.", "Coordinates of k are in the reciprocal axes of the conventional cell.", "The remaining notes are on the crystal's structure and ground state.", "In a crystal of molecules, the gap in r²SCAN+rVV10 was typically 35 to 45% narrower than by G₀W₀ in our tests."], "values": {"electron_mass_mₑ": 8.4, "electron_masses_by_direction_mₑ": {"at 7° from a": 4.5, "at 7° from the normal to the ab plane": 10, "along b": 26}, "electron_density_of_states_mass_mₑ": 7.2, "effective_density_of_conduction_states_at_300_K_per_cm3": 4.8e+20, "conduction_bottom_at": "Γ", "distance_to_the_next_conduction_band_eV": 0.0, "hole_mass_mₑ": 11, "hole_masses_by_direction_mₑ": {"along b": 6.1, "along [10−1]": 11, "at 20° from the normal to the bc plane": 39}, "hole_density_of_states_mass_mₑ": 12, "effective_density_of_valence_states_at_300_K_per_cm3": 1.1e+21, "valence_top_at": "near k = (0.3, 0, 0)", "distance_to_the_next_valence_band_eV": 0.0}, "structure": {"cell": {"a": 7.212, "b": 10.693, "c": 10.507, "beta": 129.4}, "sites": [["C", "4e", 0.0166, 0.2063, 0.1475], ["C", "4e", 0.259, 0.1385, 0.6555], ["H", "4e", 0.0583, 0.6222, 0.2179], ["H", "4e", 0.2239, 0.5686, 0.4221], ["H", "4e", 0.2041, 0.6287, 0.6759], ["H", "4e", 0.3438, 0.5893, 0.8841], ["O", "4e", 0.3271, 0.5643, 0.0581], ["O", "4e", 0.4574, 0.0286, 0.1424], ["N", "4e", 0.0174, 0.7162, 0.492], ["N", "4e", 0.1095, 0.6309, 0.3324], ["N", "4e", 0.1192, 0.1941, 0.5142], ["N", "4e", 0.3196, 0.5721, 0.7791], ["S", "4e", 0.2361, 0.192, 0.8008], ["S", "4e", 0.458, 0.017, 0.6996]], "relaxed_in": "r²SCAN+rVV10", "starting_structure": "a measured one from the Crystallography Open Database"}, "ground_state": {"method": "r²SCAN+rVV10", "program": "dft", "energy_above_hull_meV_per_atom": 251, "magnetic_order": "none"}, "notes_on_the_results": {"on_the_method": {"known_error": "We have no test on crystals of molecules or on bands as narrow as its electrons' and holes', whose masses depend strongly on the functional, and whose real carriers often hop as small polarons."}}, "run_times": {"this_property": ["r²SCAN+rVV10 single point with band energies, 6 runs (56 atoms, 16 k-points): from 19 s (bands at 1 k-point) to 1.7 min (bands at 226 k-points) on 16 vCPUs (Intel Xeon), summing to 6.0 min.", "BoltzTraP2, band interpolation and Boltzmann transport (56 atoms, 8 bands, 401 irreducible k-points): 5 s on 4 vCPUs (Intel Xeon).", "Together these used 97 vCPU-minutes."]}}